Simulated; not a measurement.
{"formula": "Sr2OTe", "space_group": "Cmcm", "property": "refractive index and optical absorption", "method": {"name": "r²SCAN+rVV10 by independent particles, moved to HSE06's gap, without excitons, local fields, phonons or spin–orbit coupling", "program": "dft", "known_error": "In our tests on 54 crystals with direct gaps over 1.2 eV, it missed the refractive index measured below the gap by 3% on average, while Abbe numbers were about a quarter too high, and absorption near the edge was often only half the measured."}, "notes": ["If p, d or f levels of Te form a band edge, spin–orbit coupling mixes them, which can brighten a weak or forbidden transition, though not one that parity forbids, and can shrink the spread between polarisations.", "The onsets share the error of HSE06's gap. In our tests on 150 semiconductors to which it gave 1 to 4 eV, HSE06 missed the measured gap by 0.3 eV on average, and was up to about 1 eV too narrow in ionic ones.", "The remaining notes are on the crystal's structure and ground state.", "The gap in r²SCAN+rVV10 is typically 20 to 30% too narrow, by our tests."], "caution": "Some of these results are doubtful; see the notes after them.", "values": {"refractive_index_at_long_wavelengths": 2.16, "electronic_permittivity": 4.68, "refractive_index_at_589_nm": 2.29, "refractive_index_at_589_nm_by_polarisation": {"along a": 2.28, "along b": 2.26, "along c": 2.31}, "birefringence_at_long_wavelengths": 0.034, "birefringence_at_589_nm": 0.051, "abbe_number": null, "onset_of_direct_absorption_at_1_per_μm_eV": 2.91, "onset_above_band_gap_eV": 0.5, "onset_of_direct_absorption_at_10_per_μm_eV": 3.81, "direct_absorption_at_589_nm_per_μm": 0, "efficiency_of_an_ideal_solar_cell_0.5_μm_thick_by_direct_absorption_percent": 5.1}, "structure": {"cell": {"a": 4.262, "b": 14.696, "c": 7.168}, "sites": [["Sr", "4a", 0, 0, 0], ["Sr", "4c", 0, 0.313, 0.25], ["O", "4c", 0, 0.892, 0.25], ["Te", "4c", 0, 0.63, 0.25]], "relaxed_in": "r²SCAN+rVV10", "starting_structure": "a calculated one from the Open Quantum Materials Database"}, "ground_state": {"method": "r²SCAN+rVV10", "program": "dft", "energy_above_hull_meV_per_atom": 97, "magnetic_order": "none"}, "notes_on_the_results": {"notes": ["Every transition is moved up by 0.39 eV, which makes the least direct gap 2.40 eV, as in HSE06. That is also its band gap.", "The transition across r²SCAN+rVV10's least direct gap, at Γ, is weak: its Kane energy 2|p|²/m is 0.02 eV, as a mean over polarisations (0.05 along a, 0.00 along b and 0.00 along c). The first transition at that point whose mean Kane energy is 1 eV or more lies 0.71 eV higher.", "Direct absorption that is under 1 per μm, but can still matter in a thick piece, begins at the least direct gap of 2.40 eV.", "Some polarisation reaches 1 per μm at 2.83 eV, and at 3.18 eV all of them do, a spread of 0.34 eV. By axis, it is first reached at 2.83 eV along a, 3.18 eV along b and 3.11 eV along c.", "Up to 9 eV, the mean ε₂, smoothed by 0.1 eV, has a peak of 9.1 at 5.7 eV.", "The mean index rises by 0.1123 from 656 to 486 nm, for an Abbe number of 11.5, which doesn't count, since the crystal absorbs at or near those wavelengths.", "Sunlight (AM1.5G) offers 7.5 mA/cm² above the band gap of 2.40 eV, of which a film 500 nm thick on a mirror, with no reflection at its front, absorbs 2.7. With only the radiative loss of a perfect absorber with that gap, a film's efficiency would be 5.1%.", "Spin–orbit coupling, which is left out, narrows the least direct gap by 0.09 eV, and may move the onsets by as much.", "The remaining notes are on the crystal's structure and ground state.", "Another structure of this formula, one built by analogy with a form of Ba₂OTe, in space group P4/nmm, lies 96 meV per atom below the crystal."]}, "run_times": {"this_property": ["HSE06 single point (8 atoms, 48 k-points): 11 s on 16 vCPUs (AMD EPYC).", "r²SCAN+rVV10 single point with independent-particle optics (8 atoms, 80 k-points, 103 bands, k·p interpolation between the k-points): 43 s on 4 vCPUs (AMD EPYC).", "r²SCAN+rVV10 single point with independent-particle optics (8 atoms, 80 k-points, 1 k-point for the optics, 36 empty bands): 20 s on 4 vCPUs (AMD EPYC).", "Together these used 7.1 vCPU-minutes."]}}